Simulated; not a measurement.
{"formula": "La3Ni2Cu2Ge2Si2", "space_group": "Immm", "property": "optical response and colour of a metal", "method": {"name": "r²SCAN", "program": "dft", "known_error": "In our tests on 21 metals, its reflectance near 633 nm missed the measured one by 4 percentage points in the median, but by 19 to 28 in copper, TiN and AuAl₂, and in an earlier test by 38 in VN."}, "notes": ["The spectrum is that of independent particles, without local fields or spin–orbit coupling. The free electrons' damping isn't calculated, but taken as 0.1 eV. The transitions between bands are smeared by 0.1 eV, and their lifetimes, which would smooth peaks and dips, are left out.", "A reflectance is a flat surface's at normal incidence, and the colour is that of its mirror reflection in daylight. They and ε are means over polarisations. The film is free-standing and has that mean ε, and the sunlight is AM1.5G. The sphere is far smaller than the wavelength, and a value for a range is a mean over photon energy.", "r²SCAN misplaces the f levels of La, so the transitions from or to them are unreliable.", "The lowest plasmon is taken as the first energy at which ε₁ rises through zero with an ε₂ under 2, or under 5 if that zero is sharp. The strongest peak of energy loss can lie far higher. Over 8 eV ε₁ often grazes zero, so the plasmon can be many eV wide, and another zero could have counted. Its energy hasn't been tested against measurement."], "values": {"unscreened_plasma_energy_of_free_electrons_eV": 3.28, "least_unscreened_plasma_energy_over_polarisations_eV": 2.96, "polarisation_of_plasmon_and_onset": "along a", "lowest_plasmon_eV": 14.36, "interband_onset_eV": null, "reflectance_percent": {"450 nm": 43, "550 nm": 44, "633 nm": 44, "650 nm": 45}, "permittivity_at_633_nm": {"ε1": 2.0, "ε2": 13}, "interband_ε2": {"0.5 eV": 66, "0.75 eV": 31, "1 eV": 23, "1.25 eV": 23, "1.5 eV": 17, "2 eV": 13, "3 eV": 11, "5 eV": 8.8}, "colour_CIELAB": {"L*": 72, "a*": 1, "b*": 1, "C*": 1}, "sunlight_absorbed_by_an_opaque_piece_percent": 48, "daylight_through_a_10_nm_film_percent": 34, "width_of_hyperbolic_range_eV": 0.0, "absorption_of_a_small_sphere_in_water_um2_per_um3": {"400 to 700 nm": 18, "700 to 1350 nm": 7.2}, "mean_interband_ε2_from_800_to_2500_nm": 28}, "structure": {"cell": {"a": 4.181, "b": 4.249, "c": 23.974}, "sites": [["La", "2a", 0, 0, 0], ["La", "4j", 0.5, 0, 0.1513], ["Ni", "4j", 0.5, 0, 0.3995], ["Cu", "4i", 0, 0, 0.2491], ["Ge", "4i", 0, 0, 0.4461], ["Si", "4j", 0.5, 0, 0.3033]], "relaxed_in": "r²SCAN", "starting_structure": "a calculated one from the Open Quantum Materials Database"}, "ground_state": {"method": "r²SCAN", "program": "dft", "energy_above_hull_meV_per_atom": 59, "magnetic_order": "none"}, "notes_on_the_results": {"notes": ["The free electrons' plasma energy is 3.28 eV (3.8 along a, 3.0 along b and 3.0 along c). The plasmon is given for light polarised along a, where the crystal conducts best. That polarisation's ε₁ first rises through zero at 1.82 eV, but with an ε₂ of 11 that is too damped to count as a plasmon. The lowest zero that is sharp, or has little loss, is the plasmon at 14.36 eV.", "For light polarised along a, the ε₂ of the transitions between bands is already over 1 at 0.3 eV, the lowest energy that is looked at, so no onset is given. A clear window, in which it stays under 1 just above the plasmon, is looked for only where the plasmon lies under 5 eV.", "At 633 nm, by axis, ε is 2.5 + 11i along a, 4.8 + 16i along b and −1.3 + 11i along c. Depending on the polarisation, it reflects 40% along a, 46% along b and 47% along c, a contrast of 7 points.", "The absorption of a small sphere of it in water has no strong, clear peak between 0.5 and 5 eV, but rises to 53 μm² per μm³ by 5 eV. The sphere's plasmon needs ε₁ near −3.5 and a small ε₂.", "From 0.82 eV to 2.08 eV, ε₁ is negative for one polarisation and positive for another, and that is the widest of several such stretches. But to count as hyperbolic it has to be larger in size than ε₂ in both, and no such range is 0.05 eV wide. Within that stretch it comes nearest at 1.28 eV, where ε is −7.2 + 20i along a, 12 + 22i along b and −14 + 27i along c."]}, "run_times": {"this_property": ["r²SCAN single point with independent-particle optics (11 atoms, 288 k-points, 182 bands, k·p interpolation between the k-points): 3.7 min on 4 vCPUs (AMD EPYC)."]}}